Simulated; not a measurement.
{"material": "amorphous Sn₅₈In₁₉Si₁₃Ga₁₀ oxide", "family": "amorphous oxide semiconductors", "design": {"base": "Sn", "second": "Si", "second_percent": 13, "third": "Ga", "third_percent": 10, "fourth": "In", "fourth_percent": 19}, "nominal_atomic_percent": {"Ga": 3.5, "In": 6.65, "O": 64.97, "Si": 4.55, "Sn": 20.32}, "method": "The learned potential PET-MAD-S 1.6 cooled 6 melts of about 98 atoms (starting temperature 3200 to 3700 K) at 70 to 81 K/ps, with its pressure corrected to DFT's, to 45% of their starting temperature, and then to 300 K in a few ps. r²SCAN+rVV10 then relaxed each glass's atoms and volume at 0 K. Springs kept the hot anions from pairing. So fast a quench leaves more disorder than a real glass has, and the composition may really crystallise or unmix. VASP then calculated the cells in r²SCAN+rVV10 at one k-point, without spin. A cell counts as relaxed if no force is over 0.15 eV/Å. A learned potential proposes how the ions follow a strain or a field, and directions in which it slides are pinned. That can leave one cell's modulus a fifth too high. The moduli are Voigt's averages, an upper bound. Neighbours are counted within 1.32 times the cation's usual distance to its three nearest anions, and their means are over the cations. The mean bond length averages each kind of bond's median. The formation energy is from the elements' crystals and molecules, whose runs had their own cutoff and k-meshes, with no correction. The electrons' responses are plain r²SCAN's. ε∞ is from our DFT code, by perturbation theory on a 3×3×3 mesh, with the cells as VASP had relaxed them. The ions' part of κ is VASP's, with Born charges from a finite field at one k-point. The spectrum is VASP's, of independent electrons on a 3×3×3 mesh, with the empty bands raised by HSE06's shift. Tauc's line is fitted where α is 30,000 to 200,000 per cm, and no gap is given where it ends well below the cells' lowest transitions. The index is at 633 nm, from our DFT code's ε∞, with that spectrum's dispersion.", "check_against_measurements": {"summary": "Against measurements on dense films and bulk glasses of oxides and oxynitrides, this method's mean error, and its root-mean-square error in a change, were: density 1% low and 5% (45 cases); Young's modulus 18% low and 21% (29 cases); index 1% high and 3% (34 cases); dielectric constant κ 3% low and 37% (76 cases); Tauc gap 13% low and 23% (31 cases, and 1 with no value). Over amorphous materials of all sorts, they were 1% high and 2% for 50 bond lengths, and 1% high and 13% for 53 coordination numbers. No formation energy or thermal conductivity was compared. Those cases had ε∞ from VASP's finite field at one k-point, so the index and κ with our DFT code's ε∞ haven't been compared with measurements.", "properties": {"density": {"bar": "met", "least_change_taken_as_resolved": "12%"}, "Young's modulus": {"bar": "missed, with an error in a change of 21% (23% among films), against a bar of 11% and 64% for predicting no change", "least_change_taken_as_resolved": "26%"}, "refractive index": {"bar": "missed, with an error in a change of 4.1% among films, against a bar of 3.5% and 19% for predicting no change", "least_change_taken_as_resolved": "7%"}, "dielectric constant κ": {"bar": "missed, with an error in a change of 37% (45% among films), against a bar of 15% and 90% for predicting no change", "least_change_taken_as_resolved": "57%"}, "mean bond length": {"bar": "missed, with an error in a change of 2.7% among films, against a bar of 2% and 22% for predicting no change", "least_change_taken_as_resolved": "4%"}, "mean coordination number": {"bar": "missed, with an error in a change of 13% (15% among films), against a bar of 10% and 69% for predicting no change", "least_change_taken_as_resolved": "17%"}}}, "density_g_per_cm3": {"mean": 5.934, "standard_error": 0.046, "cells": 6}, "youngs_modulus_gpa": {"mean": 116.155, "standard_error": 7.435, "cells": 6}, "refractive_index": {"mean": 2.022, "standard_error": 0.007, "cells": 4}, "static_dielectric_constant": {"mean": 12.397, "standard_error": 0.423, "cells": 4}, "mean_coordination": {"mean": 5.473, "standard_error": 0.05, "cells": 6}, "mean_bond_length_angstrom": {"mean": 2.025, "standard_error": 0.003, "cells": 6}, "formation_energy_ev_per_atom": {"mean": -1.93, "standard_error": 0.009, "cells": 6}, "reuss_lower_bound_on_youngs_modulus_gpa": 107.227, "neighbours": {"Ga": {"O": {"number": 4.714, "median_distance_angstrom": 1.905}}, "In": {"O": {"number": 5.769, "median_distance_angstrom": 2.16}}, "O": {"Ga": {"number": 0.258, "median_distance_angstrom": 1.905}, "In": {"number": 0.586, "median_distance_angstrom": 2.16}, "Si": {"number": 0.286, "median_distance_angstrom": 1.638}, "Sn": {"number": 1.82, "median_distance_angstrom": 2.06}}, "Si": {"O": {"number": 4.074, "median_distance_angstrom": 1.638}}, "Sn": {"O": {"number": 5.825, "median_distance_angstrom": 2.06}}}, "notes_on_the_results": {"remarks": ["HSE06's highest filled and lowest empty levels at Γ, which may be a defect's, lie 2.84, 2.68, 2.61, 2.49 eV apart in the cells. It puts the six levels on each side of the gap 1.14 eV further apart, on average, than r²SCAN does.", "No Tauc gap is given, since the fitted line ends below the cells' lowest transitions.", "The cells' own indices are 2.004, 2.038, 2.019, 2.028, and those cells' mean density is 5.996 g/cm³."]}, "run_times": ["r²SCAN response to a field in our DFT code, 4 runs (97 to 100 atoms): 27 to 32 s each on one H100."]}